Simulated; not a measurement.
{"formula": "PbRhIO6", "space_group": "P312", "property": "band gap", "method": {"name": "HSE06, without phonons or spin–orbit coupling, but for the values that name the coupling", "program": "dft", "known_error": "In our tests on 13 compounds of Ru, Rh or Os without moments, to which it gave under 2.3 eV, HSE06's gap was always wider than the measured one, by 0.35 eV on average."}, "notes": ["HSE06's band edges were sought on its k-mesh, at points where the ground state's bands lie at or near their edges, and where its own levels pointed to a narrower gap. So a place that symmetry doesn't fix is usually taken from those bands, and is only rough.", "The change that spin–orbit coupling makes to the gap is from HSE06 made self-consistent with it.", "In our tests on five halides of Tl or Pb, HSE06's gap with the coupling was 0.4 to 1.0 eV narrower than the measured one.", "Coordinates of k are in the reciprocal axes of the conventional cell."], "values": {"band_gap_eV": 2.49, "gap_type": "indirect", "valence_top_at": "near k = (0.34, 0.31, 0.14)", "conduction_bottom_at": "near k = (0.66, −0.33, 0.31)", "least_direct_gap_eV": 2.94, "least_direct_gap_at": "near k = (0.61, −0.29, 0.31)", "band_gap_with_spin_orbit_eV": 2.12, "least_direct_gap_with_spin_orbit_eV": 2.6}, "structure": {"cell": {"a": 5.224, "c": 5.411}, "sites": [["Pb", "1a", 0, 0, 0], ["Rh", "1d", "1/3", "2/3", 0.5], ["I", "1f", "2/3", "1/3", 0.5], ["O", "6l", 0.3778, 0.0153, 0.6987]], "relaxed_in": "r²SCAN", "starting_structure": "a calculated one from the Alexandria database"}, "ground_state": {"method": "r²SCAN", "program": "dft", "energy_above_hull_meV_per_atom": 35, "band_gap_eV": 1.28, "band_gap_with_spin_orbit_eV": 0.97, "magnetic_order": "none"}, "run_times": {"this_property": ["HSE06 single point with band energies, 2 runs (9 atoms): 22 s (48 k-points, bands at 5 k-points) and 39 s (5×5×5 k-mesh, bands at 6 k-points) on 16 vCPUs (Intel Xeon).", "HSE06+SOC single point with band energies (9 atoms, 48 k-points, bands at 5 k-points): 4.0 min on 16 vCPUs (Intel Xeon).", "Together these used 80 vCPU-minutes."]}}